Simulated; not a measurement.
{"formula": "La2SnAs4", "space_group": "P-4m2", "property": "plasma frequency and Fermi velocity", "method": {"name": "r²SCAN+rVV10", "program": "The DFT code and BoltzTraP2 26.3.1", "known_error": "In our tests on 28 metals, its plasma frequencies missed the measured ones by 13% in the median and were mostly too high, most of all in the magnets Fe and FeSn, at 1.7 and 2.6 times the measured."}, "notes": ["BoltzTraP2 interpolated the bands from 702 irreducible k-points. The sums over the Fermi surface are at 300 K, without spin–orbit coupling. The plasma frequency is Drude's, unscreened. All electrons are taken to have one mean free path λ, which isn't calculated. Correlations that make electrons heavier are left out."], "values": {"plasma_frequency_eV": 3.65, "rms_fermi_velocity_1e5_m_per_s": 7.21, "resistivity_times_mean_free_path_1e-16_ohm_m2": 29.4, "lowest_plasma_frequency_eV": 1.72, "highest_plasma_frequency_eV": 4.3, "resistivity_times_mean_free_path_along_best_axis_1e-16_ohm_m2": 22.4, "resistivity_times_mean_free_path_along_worst_axis_1e-16_ohm_m2": 80.6}, "structure": {"cell": {"a": 4.047, "c": 11.134}, "sites": [["La", "2g", 0, 0.5, 0.2856], ["Sn", "1a", 0, 0, 0], ["As", "1c", 0.5, 0.5, 0.5], ["As", "1d", 0, 0, 0.5], ["As", "2g", 0, 0.5, 0.8239]], "relaxed_in": "r²SCAN+rVV10", "starting_structure": "a calculated one from the Alexandria database"}, "ground_state": {"method": "r²SCAN+rVV10", "program": "dft", "energy_above_hull_meV_per_atom": 121, "magnetic_order": "none"}, "notes_on_the_results": {"notes": ["The plasma frequency is 4.30 eV in the ab plane and 1.72 along c, with a root mean square of 3.65. On their own k-mesh, these sums have 0.26 states per eV and atom at the Fermi level.", "The resistivity times λ is 22.4 × 10⁻¹⁶ Ω m² in the ab plane and 80.6 along c, with a harmonic mean of 29.4."]}, "run_times": {"this_property": ["r²SCAN+rVV10 single point with band energies (7 atoms, 256 k-points, bands at 50 k-points): 10 s on 4 vCPUs (AMD EPYC).", "r²SCAN+rVV10 single point with band energies, 6 runs (7 atoms, 256 k-points): from 10 s (bands at 288 k-points) to 54 s (bands at 320 k-points) on 16 vCPUs, summing to 2.4 min.", "BoltzTraP2, band interpolation and Boltzmann transport, 4 runs (7 atoms, 3 bands): from 3 s (126 irreducible k-points) to 7 s (702 irreducible k-points) on 4 vCPUs (AMD EPYC), summing to 18 s.", "Together these used 41 vCPU-minutes."]}}